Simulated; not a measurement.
{"formula": "InAl3As4", "space_group": "P-43m", "property": "a dopant's or impurity's charge states, levels and formation energy", "of": {"defect": "F on As's site"}, "series": ["Guests on As's site in InAl3As4 (P-43m)", "F on As's site in different crystals"], "results": {"r²SCAN": {"method": {"name": "r²SCAN supercell at one k-point, searched from several starting structures in PBEsol, corrected for its size, and set against HSE06's band edges, with the energies of the states that are stable or nearly so from a larger supercell of 96 atoms", "program": "VASP 6.6.1 for the supercells and the alignment of the band edges, and our DFT code for the host's permittivities, gap in HSE06 and competing phases, with our own scripts for the search, the relaxations and the size correction", "known_error": "As it's run here, against 16 measured levels of s and p elements on a site (12 in Si or Ge), this method was 0.09 eV off on average, or 7% of the gap (34% at worst), where guessing mid-gap is 31% off. That passed our mark. It gave no value for 2 more. The tests of the method as it's run here weren't blind: the calculation, and our rules for which values count, were refined after results on those cases had been seen, though nothing was fitted to them. Formation energies were checked only for 8 interstitial 3d metals in Si, and were 0.43 eV (16%) from measured ones on average, and mostly too low.", "formation_energies": "They are VASP's, all raised by 0.03 eV, which is our DFT code's difference from it on single points at a charge of 0, each with its own elements. That is because VASP's PAW files here are lighter."}, "values": {"host_band_gap_in_HSE06_eV": 2.15, "stable_charges": [2, 0, -1, -2], "transition_levels": [{"charges": "+2/0", "above_valence_band_eV": 0.61, "below_conduction_band_eV": 1.54}, {"charges": "0/-1", "above_valence_band_eV": 1.99, "below_conduction_band_eV": 0.16}, {"charges": "-1/-2", "above_valence_band_eV": 2.0, "below_conduction_band_eV": 0.15}], "formation_energy_with_fermi_level_at_valence_band_top_eV": {"+2": 1.43, "+1": 2.22, "0": 2.64, "-1": 4.63, "-2": 6.63, "-3": 9.29, "-4": 11.91}, "formation_energy_with_fermi_level_in_mid_gap_eV": 2.64, "growth_for_these_energies": {"favours_the_defect": "most", "chemical_potentials_from_elements_at_0_K_eV": {"F": -5.01, "As": -0.78}, "in_equilibrium_with": ["the phases into which the crystal would decompose, in its place", "elemental In", "solid InAs from the Materials Project", "solid AlAs from the Materials Project", "solid AlF₃ from the Materials Project"]}, "unpaired_electrons": {"+2": 0, "0": 0, "-1": 1, "-2": 0}}, "bader_charges": {"method": "Bader's partition of r²SCAN's density in our DFT code, on VASP's structures and spins, in units of e. They are usually much smaller than formal charges.", "by_the_cell's_charge": {"+2": {"guest": -0.97, "atom_that_it_replaces": -1.78, "nearest_neighbours": [{"element": "Al", "count": 2, "mean_charge": 2.19, "in_the_perfect_crystal": 2.09}]}, "0": {"guest": -1.0, "atom_that_it_replaces": -1.78, "nearest_neighbours": [{"element": "Al", "count": 2, "mean_charge": 2.18, "in_the_perfect_crystal": 2.09}]}, "−1": {"guest": -1.01, "atom_that_it_replaces": -1.78, "nearest_neighbours": [{"element": "Al", "count": 2, "mean_charge": 2.02, "in_the_perfect_crystal": 2.09}]}, "−2": {"guest": -0.95, "atom_that_it_replaces": -1.78, "nearest_neighbours": [{"element": "Al", "count": 1, "mean_charge": 2.23, "in_the_perfect_crystal": 2.09}]}}}, "second_code": {"method": "Our DFT code repeated the stable states in r²SCAN as single points on VASP's structures and spins, with its own PAW files and its own energies of the elements. It then searched each for a lower electronic state, with the spin free and the atoms held. The structures, the band edges, any change in a larger supercell and any hydrogen-like estimate are taken from the first calculation, so those aren't checked.", "levels_above_valence_band": {"(+2/0)": {"VASP_eV": 0.61, "dft_eV": 0.61, "difference_as_percent_of_the_gap": 0.2}, "(0/−1)": {"VASP_eV": 1.99, "dft_eV": 1.99, "difference_as_percent_of_the_gap": 0.2}, "(−1/−2)": {"VASP_eV": 2.0, "dft_eV": 1.99, "difference_as_percent_of_the_gap": -0.7}}, "formation_energy_from_the_elements_in_mid_gap": {"VASP_eV": -1.62, "dft_eV": -1.59, "difference_as_percent": 1.7}, "search_by_charge": {"+2": "It found no state more than 0.05 eV lower.", "0": "It found no state more than 0.05 eV lower.", "−1": "It found no state more than 0.05 eV lower.", "−2": "It found no state more than 0.05 eV lower."}}, "g0w0": {"method": "Our DFT code ran G₀W₀ from r²SCAN, without spin–orbit coupling, on the host's own cell, with a k-mesh of 3×3×3, and on the defect's closed shells, with the supercell's 48 sites and one k-point. A closed shell's quasiparticle gives the level with the atoms held, and our own code corrects that for the cell's size, taking its charge as a point. VASP's energy of the relaxation that follows is added where an electron leaves, and subtracted where one arrives. A level that takes several electrons at once is the mean of its steps. These levels weren't converged in the cell's size or checked against measurements, and a d or f level can depend strongly on the functional from which G₀W₀ starts.", "host's_gap_eV": 2.34, "levels": {"(+2/0)": {"r²SCAN's_level_as_percent_of_HSE06's_gap": 28, "G₀W₀'s_level_above_its_valence_band_eV": 0.68, "as_percent_of_its_gap": 29, "steps": [{"from_charge": 2, "to_charge": 1, "G₀W₀'s_level_with_the_atoms_held_eV": 1.46, "r²SCAN's_relaxation_energy_eV": 0.52, "change_in_a_larger_supercell_eV": 0.01}, {"from_charge": 0, "to_charge": 1, "G₀W₀'s_level_with_the_atoms_held_eV": -0.13, "r²SCAN's_relaxation_energy_eV": 0.54}]}, "(0/−1)": {"r²SCAN's_level_as_percent_of_HSE06's_gap": 92, "G₀W₀'s_level_above_its_valence_band_eV": 2.17, "as_percent_of_its_gap": 93, "steps": [{"from_charge": 0, "to_charge": -1, "G₀W₀'s_level_with_the_atoms_held_eV": 2.55, "r²SCAN's_relaxation_energy_eV": 0.42, "change_in_a_larger_supercell_eV": 0.03}]}, "(−1/−2)": {"r²SCAN's_level_as_percent_of_HSE06's_gap": 93, "G₀W₀'s_level_above_its_valence_band_eV": 2.07, "as_percent_of_its_gap": 89, "steps": [{"from_charge": -2, "to_charge": -1, "G₀W₀'s_level_with_the_atoms_held_eV": 1.67, "r²SCAN's_relaxation_energy_eV": 0.33, "change_in_a_larger_supercell_eV": 0.08}]}}}}, "HSE06": {"method": {"name": "HSE06 supercell at one k-point, with the atoms relaxed from where r²SCAN left them after a search in PBEsol, and corrected for its size, with r²SCAN's changes of energy in a larger supercell of 96 atoms", "program": "Our DFT code, after the semilocal runs in VASP 6.6.1, with our own scripts for the search, the relaxations and the size correction", "known_error": "As it's run here, against 18 measured levels of s and p elements on a site (13 in Si or Ge), this method was 0.08 eV off on average, or 9% of the gap (36% at worst), and mostly too high, where guessing mid-gap is 32% off. That passed our mark. The tests of the method as it's run here weren't blind: the calculation, and our rules for which values count, were refined after results on those cases had been seen, though nothing was fitted to them."}, "values": {"host_band_gap_eV": 2.15, "stable_charges": [2, 0, -2], "further_charges_may_be_stable": true, "transition_levels": [{"charges": "+2/0", "above_valence_band_eV": 0.65, "below_conduction_band_eV": 1.51}, {"charges": "0/-2", "above_valence_band_eV": 1.97, "below_conduction_band_eV": 0.18}]}}, "DD-RSH-CAM": {"method": {"name": "DD-RSH-CAM supercell at one k-point, with the atoms relaxed from where r²SCAN left them after a search in PBEsol, and corrected for its size, with r²SCAN's changes of energy in a larger supercell of 96 atoms", "program": "Our DFT code, after the semilocal runs in VASP 6.6.1, with our own scripts for the search, the relaxations and the size correction", "known_error": "As it's run here, against 16 measured levels of s and p elements on a site (13 in Si or Ge), this method was 0.10 eV off on average, or 10% of the gap (42% at worst), and mostly too high, where guessing mid-gap is 31% off. That passed our mark. It gave no value for 2 more. The tests of the method as it's run here weren't blind: the calculation, and our rules for which values count, were refined after results on those cases had been seen, though nothing was fitted to them."}, "values": {"host_band_gap_eV": 2.26, "stable_charges": [2, 0, -2], "further_charges_may_be_stable": true, "transition_levels": [{"charges": "+2/0", "above_valence_band_eV": 0.66, "below_conduction_band_eV": 1.6}, {"charges": "0/-2", "above_valence_band_eV": 2.01, "below_conduction_band_eV": 0.25}]}}}, "formation_energy_from_the_elements_in_mid_gap": {"about": "The guest comes from its element at 0 K, and any atom that it replaces returns to its own, so no compound limits their chemical potentials. The Fermi level is in the middle of HSE06's gap, and each method has its own lowest charge there. The elements have r²SCAN's structures and magnetic orders in each method, but for weak moments and moves worth under 0.05 eV, and any change that r²SCAN found in a larger supercell is added in each. Unless it's noted otherwise, the r²SCAN and rev-vdW-DF2 values are VASP's, shifted by our DFT code's difference from it on single points in r²SCAN. The HSE06 value comes from the same code and supercells as its levels, with no dispersion forces. The rev-vdW-DF2 value comes from single points in VASP on r²SCAN's structures and spins, at each charge within 0.5 eV of the lowest in r²SCAN. HSE06's and rev-vdW-DF2's formation energies haven't been checked against measurements.", "r²SCAN": {"program": "VASP, shifted towards our DFT code", "charge": 0, "energy_eV": -1.59}, "HSE06": {"program": "our DFT code", "charge": 0, "energy_eV": -1.43, "by_charge_with_fermi_level_at_valence_band_top_eV": {"+2": -2.72, "0": -1.43, "−2": 2.51}}, "rev-vdW-DF2": {"program": "VASP, shifted towards our DFT code", "charge": 0, "energy_eV": -1.95}, "agreement": {"on_the_sign": "they agree", "spread_eV": 0.52, "spread_as_percent_of_the_mean_size": 31}}, "explaining_quantities": {"about": "These are for the first supercell, and the charges that came out stable, except those whose energy is only an estimate. Each functional relaxes from the last one's structure, and stops once it's predicted to gain under 8 meV more (16 in r²SCAN, after its first step), so distances may be a few hundredths of an Å off its own minimum, or still the last one's. One k-point can split bonds that should be equal, by as much as 6% for a soft centre in a narrow gap, and so a splitting of that size doesn't show a real distortion. A guest's move off its site may be false too. Orbitals are Kohn–Sham ones at the supercell's one k-point, which misses the band edges, and count from that functional's own valence-band top with no correction for the cell's charge, so they aren't transition levels. The nearest atoms needn't all be bonded.", "host_band_edges_on_r²SCAN's_structure_with_the_mean_potentials_aligned": {"r²SCAN": {"valence_band_top_eV": 0.0, "conduction_band_bottom_eV": 1.87}, "HSE06": {"valence_band_top_eV": -0.21, "conduction_band_bottom_eV": 1.94}}, "host_static_permittivity_in_r²SCAN_principal_values": [11.2, 11.2, 11.2], "r²SCAN": {"moments_and_shares": "within VASP's atomic spheres", "nearest_atoms_of_the_replaced_atom_Å": {"Al": [2.47, 2.47, 2.47], "In": [2.61]}, "by_charge": {"+2": {"nearest_atoms_Å": {"Al": [1.9, 1.95], "As": [3.43, 3.44]}, "guest_off_its_site_Å": 0.94, "largest_move_of_a_host_atom_Å": 0.61, "the_cell's_moment_μB": 0, "highest_filled_orbital": {"eV": -0.54, "percent_on_the_guest": 0}, "lowest_empty_orbital": {"eV": 1.45, "percent_on_the_guest": 3}}, "0": {"nearest_atoms_Å": {"Al": [1.89, 1.9], "In": [3.04], "As": [3.31]}, "guest_off_its_site_Å": 1.3, "largest_move_of_a_host_atom_Å": 0.77, "the_cell's_moment_μB": 0, "highest_filled_orbital": {"eV": -0.13, "percent_on_the_guest": 2}, "lowest_empty_orbital": {"eV": 2.04, "percent_on_the_guest": 3}}, "-1": {"nearest_atoms_Å": {"Al": [1.82, 1.96], "In": [2.95], "As": [3.14]}, "guest_off_its_site_Å": 1.42, "largest_move_of_a_host_atom_Å": 0.9, "the_cell's_moment_μB": 1, "moment_on_the_guest_μB": 0.02, "highest_filled_orbital": {"eV": 1.14, "percent_on_the_guest": 3}, "lowest_empty_orbital": {"eV": 1.81, "percent_on_the_guest": 3}}, "-2": {"nearest_atoms_Å": {"Al": [1.71, 2.82], "In": [2.51], "As": [3.15]}, "guest_off_its_site_Å": 1.23, "largest_move_of_a_host_atom_Å": 1.29, "the_cell's_moment_μB": 0, "highest_filled_orbital": {"eV": 1.09, "percent_on_the_guest": 2}, "lowest_empty_orbital": {"eV": 2.24, "percent_on_the_guest": 1}}}}, "HSE06": {"moments_and_shares": "Hirshfeld's and Voronoi's, in our DFT code", "nearest_atoms_of_the_replaced_atom_Å": {"Al": [2.47, 2.47, 2.47], "In": [2.61]}, "by_charge": {"+2": {"nearest_atoms_Å": {"Al": [1.9, 1.95], "As": [3.43, 3.44]}, "guest_off_its_site_Å": 0.95, "largest_move_of_a_host_atom_Å": 0.65, "the_cell's_moment_μB": 0, "highest_filled_orbital": {"eV": -0.58, "percent_on_the_guest": 0}, "lowest_empty_orbital": {"eV": 1.86, "percent_on_the_guest": 8}}, "0": {"nearest_atoms_Å": {"Al": [1.89, 1.9], "In": [3.06], "As": [3.31]}, "guest_off_its_site_Å": 1.3, "largest_move_of_a_host_atom_Å": 0.78, "the_cell's_moment_μB": 0, "highest_filled_orbital": {"eV": -0.17, "percent_on_the_guest": 3}, "lowest_empty_orbital": {"eV": 2.36, "percent_on_the_guest": 4}}, "-2": {"nearest_atoms_Å": {"Al": [1.7, 2.87], "In": [2.51], "As": [3.15]}, "guest_off_its_site_Å": 1.23, "largest_move_of_a_host_atom_Å": 1.32, "the_cell's_moment_μB": 0, "highest_filled_orbital": {"eV": 1.04, "percent_on_the_guest": 2}, "lowest_empty_orbital": {"eV": 2.55, "percent_on_the_guest": 1}}}}, "DD-RSH-CAM": {"moments_and_shares": "Hirshfeld's and Voronoi's, in our DFT code", "nearest_atoms_of_the_replaced_atom_Å": {"Al": [2.47, 2.47, 2.47], "In": [2.61]}, "by_charge": {"+2": {"nearest_atoms_Å": {"Al": [1.89, 1.94], "As": [3.43, 3.44]}, "guest_off_its_site_Å": 0.95, "largest_move_of_a_host_atom_Å": 0.64, "the_cell's_moment_μB": 0, "highest_filled_orbital": {"eV": -0.58, "percent_on_the_guest": 0}, "lowest_empty_orbital": {"eV": 1.94, "percent_on_the_guest": 8}}, "0": {"nearest_atoms_Å": {"Al": [1.88, 1.89], "In": [3.04], "As": [3.31]}, "guest_off_its_site_Å": 1.3, "largest_move_of_a_host_atom_Å": 0.77, "the_cell's_moment_μB": 0, "highest_filled_orbital": {"eV": -0.17, "percent_on_the_guest": 3}, "lowest_empty_orbital": {"eV": 2.45, "percent_on_the_guest": 4}}, "-2": {"nearest_atoms_Å": {"Al": [1.66, 2.93], "In": [2.49], "As": [3.16]}, "guest_off_its_site_Å": 1.23, "largest_move_of_a_host_atom_Å": 1.3, "the_cell's_moment_μB": 0, "highest_filled_orbital": {"eV": 1.07, "percent_on_the_guest": 2}, "lowest_empty_orbital": {"eV": 2.66, "percent_on_the_guest": 1}}}}}, "structure": {"host": {"relaxed_in": "r²SCAN", "relaxed_by": "our DFT code", "cell": {"a": 5.781}, "sites": [["In", "1a", 0, 0, 0], ["Al", "3c", 0, 0.5, 0.5], ["As", "4e", 0.2605, 0.2605, 0.2605]], "starting_structure": "an ordered model of a disordered alloy, made by putting other elements into a structure from the Materials Project or the Crystallography Open Database and relaxing it with the learned potential PET-OMat"}, "defect_in_r²SCAN": {"supercell_vectors_Å": [[-5.781, -5.781, 5.781], [-5.781, 5.781, 5.781], [-5.781, 0.0, -11.561]], "the_16_nearest_atoms_from_the_guest_by_charge_Å": {"+2": [["Al", -1.22, 1.33, 0.59], ["Al", 1.37, -1.25, 0.6], ["As", 0.17, 2.87, 1.87], ["As", -2.86, 0.1, 1.9], ["As", 0.1, -2.88, 1.89], ["As", 2.89, 0.16, 1.87], ["In", -1.58, -1.63, -2.72], ["Al", 1.89, 1.82, -2.82], ["In", -1.38, -1.41, 3.43], ["As", -2.71, 2.74, -0.91], ["As", 2.78, -2.74, -0.87], ["Al", 1.55, 1.53, 3.41], ["As", 2.87, 2.82, -0.87], ["As", -2.86, -2.88, -0.89], ["Al", -4.25, -1.31, 0.43], ["Al", -1.29, -4.28, 0.42]], "0": [["Al", 0.33, 1.38, -1.25], ["Al", 0.36, -1.25, 1.38], ["In", -2.82, -0.82, -0.77], ["As", 1.59, -2.9, 0.09], ["As", 1.6, 0.14, -2.9], ["As", 1.57, 0.18, 2.93], ["As", 1.58, 2.93, 0.15], ["Al", -2.95, 1.29, 1.32], ["In", 3.1, -1.46, -1.48], ["Al", 3.08, 1.55, 1.54], ["As", -1.42, -2.61, -2.57], ["As", -1.29, 2.75, -2.64], ["As", -1.19, -2.71, 2.78], ["As", -1.29, 2.72, 2.72], ["Al", 0.04, -1.34, -4.13], ["Al", 0.05, -4.18, -1.34]], "-1": [["Al", 0.33, -1.25, 1.28], ["Al", -0.14, 1.28, -1.48], ["In", -2.67, -0.47, -1.17], ["As", 1.5, 0.29, 2.75], ["As", 1.5, -2.83, -0.15], ["As", 1.32, 2.93, -0.16], ["As", 1.43, 0.28, -3.12], ["Al", -3.07, 1.43, 1.08], ["Al", 2.91, 1.67, 1.27], ["In", 2.95, -1.32, -1.73], ["As", -1.32, -2.62, 2.57], ["As", -1.42, 2.85, 2.49], ["As", -1.49, -2.52, -2.89], ["Al", -0.09, -4.08, -1.59], ["As", 4.4, 0.28, -0.17], ["As", -1.38, 2.95, -3.03]], "-2": [["Al", 1.12, -1.08, 0.71], ["In", -1.49, 0.23, -2.0], ["Al", -2.18, 1.78, 0.18], ["As", 2.42, 0.6, 1.93], ["As", -0.44, -2.5, 1.93], ["Al", 0.73, 1.78, -2.65], ["As", 2.35, -2.41, -0.96], ["As", -0.55, 3.22, 1.66], ["Al", 0.87, 1.98, 3.28], ["In", -2.03, -0.95, 3.34], ["As", 2.19, 3.22, -1.02], ["As", -3.25, -2.16, -1.04], ["As", -3.54, 0.62, 1.88], ["Al", -1.95, -3.73, 0.36], ["Al", 3.8, 1.99, 0.42], ["As", -0.55, -2.17, -3.75]]}}}, "notes": {"on all the methods": ["Charges from +2 to −4 were calculated, in a supercell of 48 atoms whose images lie 10.0 Å apart. There, at one mean-value k-point, away from Γ, VASP relaxed 107 defect structures with PBEsol, and then, with r²SCAN, the best at each charge that the defect held. A relaxation stops, often at its first step in the second functional, once it is predicted to gain under 4 meV more in the first or 8 meV in the second (16 after its first step), and that gain is counted. One that runs out of steps may have up to 50 meV left. The size correction (after Kumagai and Oba) uses a static permittivity of 11.2. Of the structures in PBEsol, 60 began from random distortions, at charges of +2, +1, 0, −1 and −2. Where PBEsol left other forms near the best there, the lowest few were relaxed in r²SCAN too. Last, 13 in PBEsol began from the best structure of a nearby charge. That stage found no clearly lower state that is counted. Since the first supercell's size can decide between close structures, four more of them, at charges of +2, −1 and −2, were relaxed in r²SCAN in a larger one too. No clearly lower state came of that.", "Only the nearest neighbours are listed, so longer bonds may be left out.", "Every value leaves out spin–orbit coupling, which in r²SCAN narrows the host's gap by 0.10 eV (5%).", "The host was relaxed with its symmetry kept. On a coarser k-mesh that both codes took, VASP's gap with the supercell's PAW files differs from our DFT code's in HSE06 by +0.001 eV (+0.0%), and in DD-RSH-CAM by +0.015 eV (+0.7%).", "DD-RSH-CAM's share of exact exchange comes from the electronic permittivity in r²SCAN, and wasn't made self-consistent. Fitted to the screening in the random-phase approximation on r²SCAN's bands, its inverse range is 1.19 Å⁻¹.", "The search can still miss a lower structure. In 91 settled defects of a random sample, twelve further random starting structures at each charge that they held lowered the least energy at some Fermi level by over 0.1 eV in 11, in r²SCAN's first supercell. The median of those falls was 0.4 eV (17% of the gap), and the largest 1.9 eV. Counting unstable charges too, 27 of 424 states fell by over 0.1 eV. This record's values include no such further random structures.", "To scale any error here, 0.1 eV is 4.6% of this crystal's gap in HSE06. The tests and other runs of ours that the methods' notes cite mostly used earlier builds of the programs."], "on r²SCAN": ["Aligned by the mean electrostatic potential, HSE06's valence-band top lies 0.21 eV below r²SCAN's, and its conduction-band bottom 0.07 eV above r²SCAN's, whose gap is 1.87 eV with the supercell's settings. Unless it is said below, a deep level stays put while those edges move, so its depth changes by that edge's shift.", "With r²SCAN, VASP also relaxed the states that are stable or nearly so in a larger supercell, of 96 atoms whose images lie 14.2 Å apart, and corrected them likewise. That changed their energies by +0.02 eV at +2, +0.03 eV at +1, +0.03 eV at 0, +0.06 eV at −1 and +0.14 eV at −2. The results include those changes, while the structures and the relaxation that follows a capture are the first cell's. Any other charge takes the change of the nearest one that was repeated. Counting from the valence-band top, the first cell alone gave (+2/0) at 0.60 eV; (0/−2) at 1.94 eV.", "The level (+2/0) takes more than one electron at once (negative U), and there the charge +1 lies 0.18 eV higher.", "At a charge of +2, it has 2 Al at 1.90 to 1.95 Å, where As had 3 Al at 2.47 Å and 1 In at 2.61 Å (of which 1 In is now 3.55 Å away and 1 Al is now 3.85 Å away), and lies 0.9 Å off the site. At a charge of 0, it has 2 Al at 1.90 Å, where As had 3 Al at 2.47 Å and 1 In at 2.61 Å (of which 1 In is now 3.04 Å away and 1 Al is now 3.48 Å away), and lies 1.3 Å off the site, and one In atom has moved 0.8 Å towards the defect's site. At a charge of −1, with one unpaired electron and 47% of the atoms' spin on two Al and one In, it has 2 Al at 1.82 to 1.96 Å, where As had 3 Al at 2.47 Å and 1 In at 2.61 Å (of which 1 In is now 2.95 Å away and 1 Al is now 3.56 Å away), and lies 1.4 Å off the site, and one In atom has moved 0.9 Å towards the defect's site. At a charge of −2, it has 1 Al at 1.71 Å and 1 In at 2.51 Å, where As had 3 Al at 2.47 Å and 1 In at 2.61 Å (of which 2 Al are now 2.82 to 3.27 Å away), and lies 1.2 Å off the site, and one In atom has moved 1.3 Å towards the defect's site.", "These energies put the crystal 11 meV per atom above its competing phases of other formulas, which is within the functional's error, so it is taken as level with them, which narrows the chemical potentials' range or fixes them.", "The atoms then move, by 7.0 amu^½ Å in mass-weighted distance, and give 0.52 eV to phonons, so the emission peaks at 0.85 eV. Of that relaxation, 0.03 eV is the correction for the cell's size, mostly for the ions' polarisation beyond it. The motion and its forces are only those within the cell. By the forces that set off that motion, the phonons' mean energy is 16 meV, and so the Huang–Rhys factor is 33. That makes the band 0.21 eV wide at half its height in the cold, and 0.39 eV at 300 K. The two states' parabolas cross 0.35 eV up, which is the classical barrier to capture without light. Any error in HSE06's gap passes into these energies. That isn't among the levels above, since the state at a charge of +1 misses being stable by 0.18 eV where it comes nearest. In that state, with one unpaired electron and 35% of the atoms' spin on one In, it has 2 Al at 1.90 Å, where As had 3 Al at 2.47 Å and 1 In at 2.61 Å (of which 1 In is now 3.19 Å away and 1 Al is now 3.61 Å away), and lies 1.1 Å off the site. Stiff modes rule the phonons' mean energy, so the Huang–Rhys factor is a lower bound. In our tests of an earlier version of this method in GaN, emission peaks were 0.15 to 0.9 eV too low, or 4 to 26% of its gap.", "That near the conduction-band bottom, and at so high a charge, (−1/−2) may not lie in the gap at all, given the error of the correction for the cell's size.", "F₂ is taken as no richer than at 1000 K and 1 bar, and all else is at 0 K.", "The size correction reaches 2.7 eV in the first supercell, so the energy at a charge of −3 and −4 is less sure. The charge −1 is stable by only 0.01 eV, which is within this method's error, so it may not be stable at all.", "The chemical potentials rest on energies at 0 K in r²SCAN, by our DFT code, of the elements, the host and any competing phases, each relaxed within its symmetry and searched for lower magnetic states in small cells. Those phases were picked from lists of known and predicted crystals by earlier calculations and learned potentials' estimates, so one may have been missed. Unmeasured cells that seem to be only the host with a little of the guest weren't counted."], "on HSE06": ["Our DFT code then relaxed the perfect cell and seven of the defect's structures in HSE06, on the same lattice. The perfect cell's atoms hardly moved. The valence-band top and the gap of 2.15 eV are HSE06's by our DFT code for the crystal's own cell, whose atoms were relaxed likewise, but on a k-mesh and with its symmetry kept. That hardly changed the gap.", "At each structure's end our DFT code searched for a lower electronic state, with the net spin free. The atoms were held in that search, so it can miss a state that is lower only once they have moved. For the states that count it found none more than 0.03 eV lower.", "With r²SCAN, VASP also relaxed the states that are stable or nearly so in a larger supercell, of 96 atoms whose images lie 14.2 Å apart, and corrected them likewise. That changed their energies by +0.02 eV at +2, +0.03 eV at +1, +0.03 eV at 0, +0.06 eV at −1 and +0.14 eV at −2. HSE06 wasn't run in that cell, and its energies at those charges are given the same changes. Any other charge takes the change of the nearest one that was repeated.", "As the Fermi level rises through the gap, the defect's charge goes from +2 to 0, then −2. (+2/0) lies 0.65 eV above the valence-band top and 1.51 eV below the conduction-band bottom. It takes more than one electron at once (negative U), and there the charge +1 lies 0.24 eV higher. (0/−2) lies 1.97 eV above the valence-band top and 0.18 eV below the conduction-band bottom. It takes more than one electron at once, but there the charge −1 lies 0.06 eV higher, so near that a negative U isn't shown.", "Counting from the valence-band top, the study from r²SCAN's energies, in the same gap, has (+2/0) at 0.61 eV; (0/−1) at 1.99 eV; (−1/−2) at 2.00 eV.", "At a charge of +2, it has 2 Al at 1.90 to 1.95 Å, where As had 3 Al at 2.47 Å and 1 In at 2.61 Å (of which 1 In is now 3.60 Å away and 1 Al is now 3.89 Å away), and lies 1.0 Å off the site. At a charge of 0, it has 2 Al at 1.89 Å, where As had 3 Al at 2.47 Å and 1 In at 2.61 Å (of which 1 In is now 3.06 Å away and 1 Al is now 3.47 Å away), and lies 1.3 Å off the site, and one In atom has moved 0.8 Å towards the defect's site. At a charge of −2, it has 1 Al at 1.70 Å and 1 In at 2.51 Å, where As had 3 Al at 2.47 Å and 1 In at 2.61 Å (of which 2 Al are now 2.87 to 3.27 Å away), and lies 1.2 Å off the site, and one In atom has moved 1.3 Å towards the defect's site.", "The defect's own relaxation in HSE06 gained 0.01 eV at +2, 0.01 eV at +1, 0.01 eV at 0, 0.01 eV at −1, 0.03 eV at −2, 0.01 eV at −3 and 0.01 eV at −4.", "The following capture's numbers are only for information, and aren't settled, since one of its two states isn't counted as stable. At a charge of +2 the defect can capture an electron from the conduction-band bottom, which frees 1.26 eV. The atoms then move, by 7.4 amu^½ Å in mass-weighted distance, and give 0.50 eV to phonons, so the emission peaks at 0.76 eV. Of that relaxation, 0.03 eV is the correction for the cell's size, mostly for the ions' polarisation beyond it. The motion and its forces are only those within the cell. By the forces that set off that motion, the phonons' mean energy is 14 meV, and so the Huang–Rhys factor is 36. That makes the band 0.20 eV wide at half its height in the cold, and 0.38 eV at 300 K. The two states' parabolas cross 0.29 eV up, which is the classical barrier to capture without light. Any error in HSE06's gap passes into these energies. This capture is at the level (+2/+1), 0.89 eV above the valence-band top and 1.26 eV below the conduction-band bottom. That isn't among the levels above, since the state at a charge of +1 misses being stable by 0.24 eV where it comes nearest. In that state, with one unpaired electron and 50% of the atoms' spin on one In and one Al, it has 2 Al at 1.90 Å, where As had 3 Al at 2.47 Å and 1 In at 2.61 Å (of which 1 In is now 3.22 Å away and 1 Al is now 3.64 Å away), and lies 1.1 Å off the site.", "That near the conduction-band bottom, and at so high a charge, (0/−2) may not lie in the gap at all, given the error of the correction for the cell's size."], "on DD-RSH-CAM": ["Our DFT code then relaxed the perfect cell and seven of the defect's structures in DD-RSH-CAM, on the same lattice. The perfect cell's atoms hardly moved. The valence-band top and the gap of 2.26 eV are DD-RSH-CAM's by our DFT code for the crystal's own cell, whose atoms were relaxed likewise, but on a k-mesh and with its symmetry kept. That hardly changed the gap. DD-RSH-CAM's share of exact exchange falls from 100% at short range to 11% at long range, which is the inverse of the crystal's electronic permittivity, and is half way between at 0.4 Å.", "At each structure's end our DFT code searched for a lower electronic state, with the net spin free. The atoms were held in that search, so it can miss a state that is lower only once they have moved. For the states that count it found none more than 0.03 eV lower.", "With r²SCAN, VASP also relaxed the states that are stable or nearly so in a larger supercell, of 96 atoms whose images lie 14.2 Å apart, and corrected them likewise. That changed their energies by +0.02 eV at +2, +0.03 eV at +1, +0.03 eV at 0, +0.06 eV at −1 and +0.14 eV at −2. DD-RSH-CAM wasn't run in that cell, and its energies at those charges are given the same changes. Any other charge takes the change of the nearest one that was repeated.", "As the Fermi level rises through the gap, the defect's charge goes from +2 to 0, then −2. (+2/0) lies 0.66 eV above the valence-band top and 1.60 eV below the conduction-band bottom. It takes more than one electron at once (negative U), and there the charge +1 lies 0.22 eV higher. (0/−2) lies 2.01 eV above the valence-band top and 0.25 eV below the conduction-band bottom. It takes more than one electron at once, but there the charge −1 lies 0.05 eV higher, so near that a negative U isn't shown.", "Counting from the valence-band top, the study from r²SCAN's energies, in HSE06's gap of 2.2 eV, has (+2/0) at 0.61 eV; (0/−1) at 1.99 eV; (−1/−2) at 2.00 eV. That puts (+2/0) 1.54 eV, (0/−1) 0.16 eV and (−1/−2) 0.15 eV below HSE06's conduction-band bottom.", "At a charge of +2, it has 2 Al at 1.89 to 1.94 Å, where As had 3 Al at 2.47 Å and 1 In at 2.61 Å (of which 1 In is now 3.58 Å away and 1 Al is now 3.87 Å away), and lies 0.9 Å off the site. At a charge of 0, it has 2 Al at 1.89 Å, where As had 3 Al at 2.47 Å and 1 In at 2.61 Å (of which 1 In is now 3.04 Å away and 1 Al is now 3.46 Å away), and lies 1.3 Å off the site, and one In atom has moved 0.8 Å towards the defect's site. At a charge of −2, it has 1 Al at 1.66 Å and 1 In at 2.49 Å, where As had 3 Al at 2.47 Å and 1 In at 2.61 Å (of which 2 Al are now 2.93 to 3.25 Å away), and lies 1.2 Å off the site, and one In atom has moved 1.3 Å towards the defect's site.", "The defect's own relaxation in DD-RSH-CAM gained 0.01 eV at +2, 0.02 eV at +1, 0.02 eV at 0, 0.02 eV at −1, 0.07 eV at −2, 0.04 eV at −3 and 0.04 eV at −4.", "The following capture's numbers are only for information, and aren't settled, since one of its two states isn't counted as stable. At a charge of +2 the defect can capture an electron from the conduction-band bottom, which frees 1.38 eV. The atoms then move, by 7.2 amu^½ Å in mass-weighted distance, and give 0.52 eV to phonons, so the emission peaks at 0.86 eV. Of that relaxation, 0.03 eV is the correction for the cell's size, mostly for the ions' polarisation beyond it. The motion and its forces are only those within the cell. By the forces that set off that motion, the phonons' mean energy is 17 meV, and so the Huang–Rhys factor is 30. That makes the band 0.22 eV wide at half its height in the cold, and 0.39 eV at 300 K. The two states' parabolas cross 0.36 eV up, which is the classical barrier to capture without light. Any error in DD-RSH-CAM's gap passes into these energies. This capture is at the level (+2/+1), 0.88 eV above the valence-band top and 1.38 eV below the conduction-band bottom. That isn't among the levels above, since the state at a charge of +1 misses being stable by 0.22 eV where it comes nearest. In that state, with one unpaired electron and 49% of the atoms' spin on one In and one Al, it has 2 Al at 1.87 Å, where As had 3 Al at 2.47 Å and 1 In at 2.61 Å (of which 1 In is now 3.22 Å away and 1 Al is now 3.64 Å away), and lies 1.1 Å off the site.", "That near the conduction-band bottom, and at so high a charge, (0/−2) may not lie in the gap at all, given the error of the correction for the cell's size."]}, "run_times": ["HSE06 single point, with a search for lower states, in our DFT code, 2 runs (48 atoms): 222 to 430 s each on 8 vCPUs (AMD EPYC, Intel Xeon).", "HSE06 relaxation, with a search for lower states, in our DFT code, 9 runs (48 atoms): 173 to 1,494 s each on 8 vCPUs (AMD EPYC, Intel Xeon).", "HSE06 band edges of the host in our DFT code, 2 runs (8 atoms): 11 to 12 s each on 16 vCPUs (AMD EPYC).", "HSE06 relaxation of the host's own cell in our DFT code (8 atoms): 13 s on 8 vCPUs (AMD EPYC).", "DD-RSH-CAM single point, with a search for lower states, in our DFT code, 2 runs (48 atoms): 309 to 514 s each on 8 vCPUs (AMD EPYC, Intel Xeon).", "DD-RSH-CAM relaxation, with a search for lower states, in our DFT code, 9 runs (48 atoms): 170 to 3,164 s each on 8 vCPUs (AMD EPYC, Intel Xeon).", "DD-RSH-CAM band edges of the host in our DFT code, 2 runs (8 atoms): 15 to 16 s each on 16 vCPUs (AMD EPYC).", "DD-RSH-CAM relaxation of the host's own cell in our DFT code (8 atoms): 19 s on 8 vCPUs (AMD EPYC).", "HSE06 single point of a reference in our DFT code, 2 runs (2 atoms): 5 to 57 s each on 8 vCPUs (AMD EPYC).", "r²SCAN single point, with a search for lower states, in our DFT code, 5 runs (48 atoms): 41 to 303 s each on 8 vCPUs (AMD EPYC, Intel Xeon).", "r²SCAN single point of a reference in our DFT code, 2 runs (2 atoms): 5 to 6 s each on 8 vCPUs (AMD EPYC).", "G₀W₀ of the host in our DFT code (8 atoms): 19 s on 16 vCPUs (Intel Xeon).", "G₀W₀ of a doped supercell in our DFT code, 3 runs (48 atoms): 85 to 93 s each on 16 vCPUs (Intel Xeon)."]}